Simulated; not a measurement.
{"formula": "Ba2YGaS5", "space_group": "Cmc2_1", "property": "electronic permittivity and Born charges", "method": {"name": "HSE06 perturbation theory, with the ions held, on the structure from r²SCAN+rVV10", "program": "dft", "known_error": "In our tests of HSE06 on 19 crystals without moments, the electronic permittivity was typically 2% from the measured one, and at worst 35% too low."}, "notes": ["The indices and the reflectance, at normal incidence, hold well below the gap and above the vibrations, and the polarisability is by Clausius and Mossotti's relation. A single permittivity is a mean over directions, and the single index and the reflectance follow from the mean electronic permittivity. The principal indices are listed lowest first, and the birefringence is their spread.", "Tensors have x along a and y in the plane of a and b, and a Born tensor is that of the atom at its site's listed position, with a row for each direction of the field. An element's sites are numbered in the structure's order.", "The structure's stability wasn't tested in HSE06.", "The remaining notes are on the crystal's structure and ground state.", "The gap in r²SCAN+rVV10 is typically 20 to 30% too narrow, by our tests."], "caution": "Some of these results are doubtful; see the notes after them.", "structure": {"cell": {"a": 4.029, "b": 18.018, "c": 12.892}, "sites": [["Ba", "4a", 0, 0.1187, 0], ["Ba", "4a", 0, 0.1297, 0.3578], ["Y", "4a", 0, 0.2034, 0.6577], ["Ga", "4a", 0, 0.4435, 0.2584], ["S", "4a", 0, 0.0424, 0.6608], ["S", "4a", 0, 0.2967, 0.0191], ["S", "4a", 0, 0.3185, 0.3067], ["S", "4a", 0, 0.3482, 0.6766], ["S", "4a", 0, 0.4978, 0.9095]], "relaxed_in": "r²SCAN+rVV10", "starting_structure": "a calculated one from the Alexandria database"}, "values": {"electronic_permittivity": 4.93, "refractive_index": 2.22, "principal_refractive_indices": [2.188, 2.192, 2.283], "birefringence": 0.095, "reflectance_below_the_gap": 0.144, "electronic_polarisability_Å3_per_formula_unit": 31.7, "electronic_permittivity_tensor": [[5.21, 0, 0], [0, 4.8, 0], [0, 0, 4.79]], "born_charges_e": [{"site": "Ba1", "mean": 2.66, "tensor": [[2.49, 0, 0], [0, 2.5, 0.39], [0, 0.42, 2.97]]}, {"site": "Ba2", "mean": 2.75, "tensor": [[2.7, 0, 0], [0, 2.8, -0.25], [0, 0.08, 2.76]]}, {"site": "Y", "mean": 3.42, "tensor": [[4.11, 0, 0], [0, 3.37, -0.4], [0, -0.38, 2.8]]}, {"site": "Ga", "mean": 2.51, "tensor": [[3.2, 0, 0], [0, 2.37, 0.25], [0, 0.3, 1.97]]}, {"site": "S1", "mean": -2.08, "tensor": [[-2.92, 0, 0], [0, -1.95, -0.03], [0, 0.04, -1.37]]}, {"site": "S2", "mean": -2.49, "tensor": [[-3.1, 0, 0], [0, -1.71, 0.07], [0, 0.09, -2.65]]}, {"site": "S3", "mean": -2.26, "tensor": [[-2.36, 0, 0], [0, -2.33, -0.05], [0, -0.17, -2.09]]}, {"site": "S4", "mean": -2.47, "tensor": [[-2.22, 0, 0], [0, -2.71, -0.07], [0, -0.07, -2.47]]}, {"site": "S5", "mean": -2.06, "tensor": [[-1.91, 0, 0], [0, -2.35, 0.09], [0, 0.01, -1.92]]}]}, "ground_state": {"method": "r²SCAN+rVV10", "program": "dft", "energy_above_hull_meV_per_atom": 21, "magnetic_order": "none"}, "notes_on_the_results": {"notes": ["Those differ slightly, which adds to the error of any difference between the runs, and can by itself fail a check.", "The field's k-mesh was a little too coarse. So HSE06's response is corrected by two thirds of the change that r²SCAN shows from that mesh to a converged one, since HSE06's electronic permittivity changed by about that share in our tests. Uncorrected, the mean electronic permittivity is 4.84.", "The remaining notes are on the crystal's structure and ground state.", "The crystal lies 21 meV per atom above another structure of this formula, one built by analogy with a form of Ba₂YGaSe₅, in space group P-1."]}, "run_times": {"this_property": ["HSE06 single point (18 atoms, 10 k-points): 27 s on 16 vCPUs (Intel Xeon).", "HSE06 DFPT permittivity and Born charges with their ground state (18 atoms, 10 k-points): 11 min on 32 vCPUs (Intel Xeon).", "r²SCAN DFPT permittivity and Born charges with their ground state (18 atoms, 10 k-points): 53 s on 16 vCPUs (Intel Xeon).", "r²SCAN DFPT permittivity and Born charges with their ground state (18 atoms, 40 k-points, further k-points of its own for the field's response): 50 s on 16 vCPUs (Intel Xeon).", "Together these used 6.7 vCPU-hours."]}}